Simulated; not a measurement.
{"formula": "TiIr3", "space_group": "Pm-3m", "property": "plasma frequency and Fermi velocity", "method": {"name": "r²SCAN", "program": "The DFT code and BoltzTraP2 26.3.1", "known_error": "In our tests on 28 metals, its plasma frequencies missed the measured ones by 13% in the median and were mostly too high, most of all in the magnets Fe and FeSn, at 1.7 and 2.6 times the measured."}, "notes": ["BoltzTraP2 interpolated the bands from 140 irreducible k-points. The sums over the Fermi surface are at 300 K, without spin–orbit coupling. The plasma frequency is Drude's, unscreened. All electrons are taken to have one mean free path λ, which isn't calculated. Correlations that make electrons heavier are left out."], "caution": "The crystal's structure or ground state is in some doubt; see the notes after the results.", "values": {"plasma_frequency_eV": 5.88, "rms_fermi_velocity_1e5_m_per_s": 5.28, "resistivity_times_mean_free_path_1e-16_ohm_m2": 8.13}, "structure": {"cell": {"a": 3.851}, "sites": [["Ti", "1a", 0, 0, 0], ["Ir", "3c", 0, 0.5, 0.5]], "relaxed_in": "r²SCAN", "starting_structure": "a measured one from the Crystallography Open Database"}, "ground_state": {"method": "r²SCAN", "program": "dft", "energy_above_hull_meV_per_atom": 0, "magnetic_order": "none"}, "notes_on_the_results": {"notes": ["The remaining notes are on the crystal's structure and ground state.", "Learned potentials relaxed some other structures of this formula and put them higher, and DFT didn't calculate them, so one may still be lower."]}, "run_times": {"this_property": ["r²SCAN single point with band energies, 3 runs (4 atoms, 686 k-points): from 4 s (bands at 60 k-points) to 12 s (bands at 320 k-points) on 4 vCPUs (Intel Xeon), summing to 22 s.", "BoltzTraP2, band interpolation and Boltzmann transport, 2 runs (4 atoms, 7 bands): 15 s (60 irreducible k-points) and 18 s (140 irreducible k-points) on 4 vCPUs (AMD EPYC).", "Together these used 3.7 vCPU-minutes."]}}